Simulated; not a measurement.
{"formula": "Sr2NiAsN", "space_group": "P4/mmm", "property": "Bader charges", "method": {"name": "r²SCAN, with Bader's analysis of the density", "program": "our DFT code", "known_error": "In our tests on over 100 crystals, our DFT code's and VASP's mean charges of an element differed by 0.01 e in the median, and by about 0.3 e at most, in perchlorates, where our DFT code's match a calculation with all the electrons."}, "notes": ["A Bader charge is not an oxidation state: in a salt it's usually smaller, and in an alloy it also counts how the atoms share the space.", "Our own script averages the atoms' charges, and gives any maximum of the density on a bond between two like atoms of a non-metal or metalloid to those atoms.", "Electrons between the atoms, as in an electride, count as an atom's unless the density has a maximum there."], "values": {"mean_charges_e": {"Sr": 1.41, "Ni": 0.18, "As": -1.57, "N": -1.44}, "mean_basin_volumes_Å3": {"Sr": 18.5, "Ni": 17.8, "As": 35.8, "N": 14.5}}, "structure": {"cell": {"a": 5.475, "c": 3.505}, "sites": [["Sr", "2e", 0, 0.5, 0.5], ["Ni", "1a", 0, 0, 0], ["As", "1c", 0.5, 0.5, 0], ["N", "1b", 0, 0, 0.5]], "relaxed_in": "r²SCAN", "starting_structure": "a calculated one from the Alexandria database"}, "ground_state": {"method": "r²SCAN", "program": "our DFT code", "energy_above_hull_meV_per_atom": 52, "magnetic_order": "none"}, "run_times": {"this_property": ["Our DFT code, r²SCAN single point with Bader charges (5 atoms, 882 k-points): 13 s on 4 vCPUs (AMD EPYC)."]}}